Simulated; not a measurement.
{"formula": "TlLuS2", "space_group": "P6_3/mmc", "property": "effective masses", "method": {"name": "r²SCAN+rVV10 without spin–orbit coupling or phonons, as the bare bands' conductivity masses, averaged over each edge's carriers at 300 K", "program": "The DFT code and BoltzTraP2 26.3.1", "known_error": "Without spin–orbit coupling, masses in compounds of Tl, Pb, Bi, Po or At can be far off, and in our tests on two lead chalcogenides were about four times the measured ones or more."}, "notes": ["A carrier's mass is the harmonic mean over directions.", "The distance to the next band is the least at one k-point, among the states within 0.1 eV of the edge.", "Spin–orbit coupling on its heavy atoms can change the masses markedly.", "The remaining notes are on the crystal's structure and ground state.", "The gap in r²SCAN+rVV10 is typically 20 to 30% too narrow, by our tests.", "With spin–orbit coupling a gap in r²SCAN+rVV10 is usually too narrow, so it needn't be nearer the real one than the gap without."], "structure": {"cell": {"a": 3.889, "c": 14.977}, "sites": [["Tl", "2c", "1/3", "2/3", 0.25], ["Lu", "2a", 0, 0, 0], ["S", "4f", "1/3", "2/3", 0.5981]], "relaxed_in": "r²SCAN+rVV10", "starting_structure": "a calculated one from the Alexandria database"}, "values": {"electron_mass_mₑ": 0.44, "electron_masses_by_direction_mₑ": {"in the ab plane": 0.42, "along c": 0.48}, "electron_density_of_states_mass_mₑ": 0.67, "effective_density_of_conduction_states_at_300_K_per_cm3": 1.4e+19, "conduction_bottom_at": "K", "distance_to_the_next_conduction_band_eV": 0.5, "hole_mass_mₑ": 0.37, "hole_masses_by_direction_mₑ": {"in the ab plane": 0.67, "along c": 0.19}, "hole_density_of_states_mass_mₑ": 0.43, "effective_density_of_valence_states_at_300_K_per_cm3": 7.1e+18, "valence_top_at": "Γ", "distance_to_the_next_valence_band_eV": 0.86}, "ground_state": {"method": "r²SCAN+rVV10", "program": "dft", "energy_above_hull_meV_per_atom": 0, "magnetic_order": "none"}, "run_times": {"this_property": ["r²SCAN+rVV10 single point with band energies, 2 runs (8 atoms, 72 k-points): 16 s (bands at 66 k-points) and 17 s (bands at 32 k-points) on 4 vCPUs (Intel Xeon).", "r²SCAN+rVV10 single point with band energies, 4 runs (8 atoms, 72 k-points): from 9 s (bands at 142 k-points) to 25 s (bands at 320 k-points) on 16 vCPUs (Intel Xeon), summing to 52 s.", "BoltzTraP2, band interpolation and Boltzmann transport (8 atoms, 3 bands, 382 irreducible k-points): 27 s on 4 vCPUs (AMD EPYC).", "Together these used 18 vCPU-minutes."]}}